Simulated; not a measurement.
{"fragment": "NH3", "formula": "H3N", "covered_by": "C6H6*, 2 in the cell, or 1.1 a nm²", "abbreviations": {"C6H6": "benzene, C6H6"}, "face": "Mo(110)", "about": "Part of a network of reactions for the thermal atomic layer deposition of Mo on itself. The slab was cut from the crystal at rev-vdW-DF2's lattice (a = 3.149 Å), and is 6.7 Å thick, with its lowest 50% of atoms held. In rev-vdW-DF2's tests of this slab with Cl, CO and an adatom, a finer k-mesh than the energies' moved an energy of adsorption by up to 0.03 eV (1.5%), a wider cell (where the site was the same) by 0.02 eV (0.8%), and more held layers by 0.02 eV (0.9%), where the percentages are of those energies' mean size. ", "method": "Plane-wave PAW DFT in our DFT code. rev-vdW-DF2 made the structures and vibrations, from starts that learned potentials proposed, and r²SCAN+rVV10, optB88-vdW and RPBE are single points on those structures. optB88-vdW is close kin to rev-vdW-DF2, so their agreement shows little. RPBE has no dispersion, so it binds large fragments too weakly, to the slab and to each other. A star marks what is adsorbed. Energies are electronic, with no zero-point energy unless they say so. PET-MAD ran with D3 dispersion. The slab is Mo100, with its lowest 50 atoms held, in a cell of 1.75 nm² by 22.5 Å, with a dipole correction. Its k-mesh is 2×2 shifted for structures and 3×3 for energies, which are extrapolated from a Gaussian smearing of 0.2 eV. Each energy had a search for lower electronic states. rev-vdW-DF2's also tested for a magnet, and the other methods have spin only where it found one. In a bond or a structure the slab's atoms are marked (s) and the layer's (l), and z is from the slab's highest atom under the layer alone. Atoms count as bonded within 1.22 times the sum of their covalent radii plus 0.1 Å, and hollows of different stacking aren't told apart. Wavenumbers are with the slab held still, so by the reduced mass the stretch of a bond to one of its atoms is too low, by up to about half where that atom is much the lighter. The layer is held still too, so the stretch of a heavy atom's bond to one of its light atoms can be several times too low. The layer's copies are spectators, and whatever the equation names is added to them. Every structure has that same count, which stay whole on the slab but are arranged anew, and its energy is taken against the layer alone, as its own search arranged it, which needn't be the lowest way. What is added can squeeze the spectators into the rest of a small cell, which can cost more than on a wide face at this coverage. Only a metal atom that is added, bare or in a complex, may bond to spectators, and not if one of its ligands is their like. Any other bond to one counts as another species, and so as another step. Whether such a layer would form, or last at a process's temperature, isn't tested here.", "the_layer_alone_in_rev-vdW-DF2": {"copies_by_their_bonds": {"C to 1 Mo (×3); C to 2 Mo (×2); C to 3 Mo": 2}}, "known_errors": ["Against 9 binding energies of H, O and small molecules on Ru, Rh and Ir, derived from measurements, the mean absolute error was 0.33 eV (29% of the mean size) in rev-vdW-DF2, 0.49 (43%) in r²SCAN+rVV10, 0.33 (29%) in optB88-vdW and 0.29 (25%) in RPBE. In rev-vdW-DF2, all of them were too strong. RPBE's error is mostly that of NH₃ and two alkanes, which it binds too weakly or not at all. In rev-vdW-DF2, 7 differences between them of over 0.2 eV (0.61 on average) were 25% off, and 100% had the right sign. So rev-vdW-DF2 missed our pass mark (0.2 eV and 25%, with differences under 50% off and 85% right in sign). Trends between faces are barely tested. No measured case had a halogen, a precursor or a large ligand, or was on Mo or a compound.", "That check is of clean faces. Among spectators only two values were checked, water's binding among O on Ru and CO's barrier to burning among O on Rh (with 0.44 of a layer, against the measured 0.5), and the mean absolute error was 0.18 eV (20% of the mean size) in rev-vdW-DF2, 0.33 (37%) in r²SCAN+rVV10, 0.18 (21%) in optB88-vdW and 0.27 (30%) in RPBE. These are too few for a pass.", "A lower arrangement may exist. A fragment that is no step's reactant has seldom had such a start.", "Of 161 random states and tops on covered faces, a search twice as long from another seed found one lower by over 0.1 eV for 29 (18%), by 1.12 eV at most, and only a higher one for 25. It found one for 1 of the 2 that had none.", "In 14 random cases with no spin in the narrower cells, VASP's r²SCAN+rVV10 gave the saddles' heights over their two ends within 0.008 eV of this program's on average (1.0% of their mean size), and 0.04 eV at worst."], "search": "The learned potential PET-MAD relaxed 69 starts, and then 32 changes to the lowest. Another learned potential relaxed the lowest again. DFT relaxed 4 of the proposed structures.", "reaction": "NH3(g) → NH3*", "its_energy_eV": {"covered": {"rev-vdW-DF2": -1.03, "r²SCAN+rVV10": -1.11, "optB88-vdW": -1.03, "RPBE": -0.56, "range": "0.55 eV, 59% of their mean size (0.08 eV without RPBE)", "signs": "agree"}, "clean": {"rev-vdW-DF2": -1.12, "r²SCAN+rVV10": -1.21, "optB88-vdW": -1.12, "RPBE": -0.67}}, "rise_from_the_clean_face_eV": {"rev-vdW-DF2": 0.09, "r²SCAN+rVV10": 0.11, "optB88-vdW": 0.09, "RPBE": 0.11, "range": "0.02 eV, of values near zero (0.02 eV without RPBE)", "signs": "agree"}, "in_rev-vdW-DF2": {"bonded": "N to 1 Mo", "bonded_on_the_clean_face": "N to 1 Mo", "bonds_to_the_slab_Å": {"N1–Mo(s)": [2.3]}, "own_bonds_Å": {"N1–H2": 1.02, "N1–H3": 1.03, "N1–H4": 1.02}, "bader_charge_e": 0.04, "bader_charges_e": {"N1": -1.08, "H2": 0.37, "H3": 0.37, "H4": 0.37}, "work_function_eV": {"the_layer_alone": 4.02, "with_it": 3.68}, "wavenumbers_cm-1": "82 92 115 322 521 544 1123 1568 1573 3299 3419 3425", "to_the_nearest_spectators_Å": ["H3–H(l) 3.78", "H4–H(l) 4.33"], "structure_Å": "N1 0.00 0.00 2.29; H2 0.83 0.47 2.65; H3 -0.83 0.50 2.63; H4 -0.03 -0.96 2.65; Mo(s) 0.02 -0.01 -0.01; H(l) -3.85 2.72 2.12; H(l) 3.88 -2.74 2.12"}, "notes": ["Some of the clean face's values are from a cell of another width."], "run_times": ["a search for a fragment's layers with the learned potential PET-MAD (172 atoms): 2,164 s on 16 vCPUs (Intel Xeon).", "anneals by molecular dynamics, and relaxations with a learned potential, and not DFT (124 atoms): 101 s on one shared H100.", "relaxations with a learned potential, and not DFT, 2 runs (124 to 128 atoms): 2 s each on one shared H100.", "rev-vdW-DF2 relaxation of a slab in our DFT code, 8 runs (124 to 128 atoms): 239 to 683 s each on 16 vCPUs (AMD EPYC, Intel Xeon).", "rev-vdW-DF2 single point on a slab in our DFT code, with a search for lower electronic states, 4 runs (124 to 128 atoms): 50 to 970 s each on 16 vCPUs (AMD EPYC, Intel Xeon).", "a search for a fragment's poses with the learned potential PET-MAD (104 atoms): 131 s on 16 vCPUs (Intel Xeon).", "a search for a fragment's poses among spectators with the learned potential PET-MAD (128 atoms): 375 s on 16 vCPUs (AMD EPYC).", "r²SCAN+rVV10 single point on a slab in our DFT code, with a search for lower electronic states, 2 runs (124 to 128 atoms): 236 to 402 s each on 16 vCPUs (AMD EPYC).", "optB88-vdW single point on a slab in our DFT code, with a search for lower electronic states, 2 runs (124 to 128 atoms): 100 s each on 16 vCPUs (AMD EPYC).", "RPBE single point on a slab in our DFT code, with a search for lower electronic states, 2 runs (124 to 128 atoms): 72 to 88 s each on 16 vCPUs (AMD EPYC).", "rev-vdW-DF2 force constants of an adsorbate by finite differences in our DFT code (128 atoms): 2,480 s on 16 vCPUs (Intel Xeon)."]}